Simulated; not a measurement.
{"formula": "Cu3SF2", "space_group": "Imm2", "property": "relaxed structure and formation energy", "method": {"name": "r²SCAN", "program": "dft", "known_error": "On oxides and halides in our tests, it missed measured formation enthalpies by 0.07 eV per atom and volumes by 1% on average. Its competing phases and elements may have used any of our builds. Put on one zero, their energies agreed within 0.13 meV per atom in nine of ten, but about one magnetic run in fifty ended in another state."}, "notes": ["A learned potential took the relaxation's first steps, and DFT finished it. No distortion of lower symmetry was looked for, except any that an order of spins or orbitals brings, so the crystal may be unstable against one.", "The hull is built from a list of measured and predicted phases of these elements, in the same method. Most of those were relaxed by a learned potential and then loosely by DFT, which in a few left the potential's cell as it was.", "In our tests the cohesive energies of 22 transition metals missed by 0.4 eV per atom on average, and a compound carries its elements' errors in proportion.", "The states at the Fermi level are averaged over about 0.1 eV.", "A label such as Cu1 counts that element's sites, in the structure's order.", "The formation energy is relative to fcc Cu, orthorhombic S₈ and F₂ molecules.", "Our list of phases has no other structure of this formula, so none was compared."], "values": {"formation_energy_eV_per_atom": -0.926, "energy_above_hull_meV_per_atom": 101, "cohesive_energy_eV_per_atom": 3.66, "band_gap_eV": 0.0, "states_at_fermi_level_per_eV_per_atom": 0.32, "unenhanced_sommerfeld_coefficient_mJ_per_K2_per_mol_of_atoms": 0.76, "density_g_per_cm3": 5.76, "volume_Å3_per_atom": 12.53, "magnetic_order": "none", "dimensions_of_bonding": 3, "is_polar": true, "nearest_neighbours_Å": {"Cu–F": 2.11, "Cu–S": 2.2}, "neighbours": {"Cu1": "2 S at 2.20 Å (157° apart) and 2 F at 2.68 Å [CuS₂F₂, with angles of 95, 127 and 157°; 2 more F at 3.13 Å]", "Cu2": "4 F (1 at 2.11, 1 at 2.12 and 2 at 2.27 Å) and 2 S at 2.30 and 2.32 Å", "S": "6 Cu (2 at 2.20, 2 at 2.30 and 2 at 2.32 Å)", "F": "5 Cu (4 at 2.11 to 2.27 and 1 at 2.68 Å)"}, "shortest_distances_of_other_pairs_Å": {"Cu–Cu": 2.97}, "lowest_mixture_of_other_formulas": [{"formula": "CuF2", "space_group": "P2_1/c", "share_of_atoms": 0.5, "formation_energy_eV_per_atom": -1.833, "structure_is_from": "the Materials Project"}, {"formula": "Cu3S2", "space_group": "P-42_1m", "share_of_atoms": 0.417, "formation_energy_eV_per_atom": -0.267, "structure_is_by_analogy": true}, {"formula": "Cu", "share_of_atoms": 0.083}], "energy_above_that_mixture_meV_per_atom": 101}, "structure": {"cell": {"a": 4.305, "b": 10.86, "c": 3.215}, "sites": [["Cu", "2a", 0, 0, 0], ["Cu", "4d", 0, 0.3469, 0.1287], ["S", "2b", 0, 0.5, 0.6336], ["F", "4d", 0, 0.2209, 0.6267]], "relaxed_in": "r²SCAN", "before_relaxation": {"source": "a calculated one from the Alexandria database", "space_group": "Imm2", "cell": {"a": 4.325, "b": 10.998, "c": 3.252}, "sites": [["Cu", "2a", 0, 0, 0], ["Cu", "4d", 0, 0.3488, 0.1367], ["S", "2b", 0, 0.5, 0.6401], ["F", "4d", 0, 0.2222, 0.6368]]}}, "notes_on_the_results": {"notes": ["Through its 2 S and 2 F, Cu1 shares edges with 4 Cu, and corners with 10 Cu (Cu–S/F–Cu 98 to 157°). Through its 2 S and 4 F, Cu2 shares edges with 9 Cu, and corners with 8 Cu (Cu–S/F–Cu 98 to 179°).", "Weak moments appear on a coarse mesh of k-points, but not on the finest."]}, "run_times": {"relaxation_and_ground_state": ["The learned potential PET-MAD, first guess at the structure, which DFT may not use (6 atoms): 9 s on 4 vCPUs (Intel Xeon).", "r²SCAN single point, 14 runs: from 11 s (6 atoms, 480 k-points, light settings) to 2.2 min (6 atoms, 1,125 k-points, spin-polarised) on 4 vCPUs, summing to 11 min.", "r²SCAN single point, 5 runs (12 atoms, spin-polarised, light settings): from 12 s to 26 s (both of those: 288 k-points) on 16 vCPUs (AMD EPYC), summing to 91 s.", "r²SCAN relaxation, 2 runs (6 atoms): 10 s (1,125 k-points, 4 steps) and 13 s (480 k-points, spin-polarised, 7 steps) on 16 vCPUs (AMD EPYC).", "r²SCAN single point with band energies (6 atoms, 576 k-points, bands at 408 k-points): 1.8 min on 4 vCPUs (Intel Xeon).", "Together these used 81 vCPU-minutes."]}}